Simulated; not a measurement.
{"formula": "PbTeO3", "space_group": "P4_1", "property": "point defect", "of": {"defect": "Pb vacancy"}, "method": {"name": "r²SCAN supercell at one k-point, searched from several starting structures in PBEsol, corrected for its size, and set against HSE06's band edges", "program": "VASP 6.6.1, with our DFT code for the band edges and the permittivity, and pydefect 0.10.1 for the correction"}, "notes": ["Charges from +4 to −2 were calculated, in a supercell of 80 atoms whose images lie 10.7 Å apart. There, at one mean-value k-point, away from Γ, VASP relaxed 50 defect structures with PBEsol, and then, with r²SCAN, the best at each charge that the defect held. A relaxation stops, often at its first step in the second functional, once it is predicted to gain under 4 meV more in the first or 8 meV in the second, and that gain is counted. One that runs out of steps may have up to 50 meV left. The size correction (after Kumagai and Oba) uses a static permittivity of 22 to 28 by axis.", "The remaining notes are on the crystal's structure and ground state.", "The gap in r²SCAN is typically 20 to 30% too narrow, by our tests.", "With spin–orbit coupling a gap in r²SCAN is usually too narrow, so it needn't be nearer the real one than the gap without."], "caution": "Some of these results are doubtful; see the notes after them.", "values": {"host_band_gap_eV": 3.82, "stable_charges": [3, 2, -2], "further_charges_may_be_stable": true, "transition_levels": [{"charges": "+3/+2", "above_valence_band_eV": 0.24, "below_conduction_band_eV": 3.58}, {"charges": "+2/-2", "above_valence_band_eV": 1.09, "below_conduction_band_eV": 2.73}], "formation_energy_with_fermi_level_at_valence_band_top_eV": {"+3": 0.87, "+2": 1.11, "+1": 2.82, "0": 3.41, "-2": 5.48}, "formation_energy_with_fermi_level_in_mid_gap_eV": 1.66, "growth_for_these_energies": {"favours_the_defect": "most", "chemical_potentials_from_elements_at_0_K_eV": {"Pb": -1.45}, "in_equilibrium_with": ["solid Pb₂Te₃O₈ from the Materials Project", "solid Pb₂TeO₅ from the Materials Project"]}, "opposite_growth": {"chemical_potentials_from_elements_at_0_K_eV": {"Pb": -0.83}, "in_equilibrium_with": ["solid Pb₃O₂(TeO₃) (structure by analogy)", "solid PbTe from the Materials Project"], "adds_to_formation_energy_eV": 0.61}, "unpaired_electrons": {"+3": 1, "+2": 2, "-2": 0}}, "structure": {"cell": {"a": 5.363, "c": 11.998}, "sites": [["Pb", "4a", 0.2442, 0.2441, 0], ["Te", "4a", 0.2497, 0.2562, 0.4913], ["O", "4a", 0.018, 0.6143, 0.3387], ["O", "4a", 0.0634, 0.8801, 0.9521], ["O", "4a", 0.1215, 0.4773, 0.5976]], "relaxed_in": "r²SCAN", "starting_structure": "a calculated one from the Materials Project"}, "ground_state": {"method": "r²SCAN", "program": "our DFT code", "energy_above_hull_meV_per_atom": 0, "magnetic_order": "none"}, "notes_on_the_results": {"notes": ["Aligned by the mean electrostatic potential, HSE06's valence-band top lies 0.46 eV below r²SCAN's, and its conduction-band bottom 0.20 eV above r²SCAN's, whose gap is 3.16 eV with the supercell's settings. These values leave out spin–orbit coupling, which narrows the ground state's gap by 0.19 eV. Unless it is said below, a deep level stays put while those edges move, so its depth changes by that edge's shift.", "The level (+2/−2) takes more than one electron at once (negative U), and there the charge +1 lies 0.62 eV higher, 0 lies 0.12 eV higher and −1 lies 0.27 eV higher with its hole self-trapped (and its self-interaction taken out).", "At a charge of −2, its 6 nearest O (at first 2.25 to 2.73 Å away) move by up to 0.3 Å outwards. At a charge of +2, with two unpaired electrons and 97% of the atoms' spin on two O, one O atom nearby moves 1.6 Å towards the site, and then has 1 O at 1.22 Å, while one other O atom moves 1.1 Å towards the site. At a charge of +3, with one unpaired electron and 91% of the atoms' spin on three O, one O atom nearby moves 1.9 Å towards the site, and then has 2 O at 1.35 to 1.39 Å, while one other O atom moves 1.2 Å.", "At a charge of 0 it or the atoms near it can rearrange, but the best such structure that was found misses being stable by 0.12 eV where it comes nearest: one O atom nearby moves 1.3 Å away from the site, and then has 2 Te at 1.96 to 2.13 Å, while 2 other O atoms move 0.7 to 1.2 Å.", "The following capture's numbers are only for information, and aren't settled, since one of its two states is never stable. At a charge of −1 the defect can capture an electron from the conduction-band bottom, which frees 3.00 eV. The atoms then move, by 5.5 amu^½ Å in mass-weighted distance, and give 0.82 eV to phonons, so the emission peaks at 2.18 eV. Of that relaxation, 0.26 eV is the correction for the cell's size, mostly for the ions' polarisation beyond it. The motion and its forces are only those within the cell. By the forces that set off that motion, the phonons' mean energy is 54 meV, and so the Huang–Rhys factor is 15. That makes the band 0.49 eV wide at half its height in the cold, and 0.56 eV at 300 K. The two states' parabolas cross 1.5 eV up, which is the classical barrier to capture without light. Any error in HSE06's gap passes into these energies. This capture is at the level (−1/−2), 0.82 eV above the valence-band top and 3.00 eV below the conduction-band bottom. That isn't among the levels above, since the state at a charge of −1 misses being stable by 0.27 eV where it comes nearest. In that state the hole traps itself. 30% of its orbital is on one Pb, with 41% in all on four O nearby. The Pb's 3 bonds to O, of 2.27 to 2.56 Å, shorten by between 0.08 and 0.21 Å.", "At a charge of +2 at least one starting structure didn't settle, or rearranged the whole cell, and is left out. At a charge of 0 or above, the vacancy's holes can bond the anions around it in many ways. So further starting structures brought those anions together, or moved one towards the empty site. The most promising new structures, if any, were also relaxed in r²SCAN, and count where it finds them clearly lower. A still lower one isn't ruled out. That near the valence-band top, and at so high a charge, (+3/+2) may not lie in the gap at all, given the error of the correction for the cell's size.", "These further numbers aren't settled. A state at a charge of +4 isn't counted, since this method can't put a further, loosely held hole on the same footing as the trapped first one. If it is counted, then by r²SCAN's own states, at +4, +3, +2, +1, 0, −1 and −2, without the trapped one, (+4/+3) lies 0.22 eV above the valence-band top.", "With the Fermi level at the conduction-band bottom, Te on Pb's site and a distant vacancy of Te together cost 0.9 eV less, so there this vacancy may turn into such a pair.", "With the Fermi level at the valence-band top, the formation energy is 4.66 eV at a charge of −1. By these runs that charge is never stable.", "O₂ is taken as no richer than at 1000 K and 1 bar, and all else is at 0 K. With the Fermi level less than 1.08 eV below the conduction-band bottom its energy is below zero, so it would form until it had pushed the Fermi level back.", "The level (+3/+2) lies inside r²SCAN's own valence band, and would leave the gap if it moved with that edge to HSE06's. By this method, the last hole at a charge of +3 is bound hardly more deeply, if at all, than one that traps itself in the perfect crystal, which gains 0.41 eV with its self-interaction avoided. So it may belong or pass to the host, and that charge may not be stable. Each charge's spin was chosen at a k-point that splits degenerate levels, and in PBEsol unless another came close there, so a higher one may be the true one. Only the nearest neighbours are listed, so longer bonds may be left out. In such a compound of Pb, HSE06's gap may be too wide as well as too narrow, and the levels' depths err with it. The edges' error also passes into the formation energies of charged states, and of those with a shallow or localised carrier."], "on_the_method": {"known_error": "This sort of defect wasn't checked systematically, but donors' levels deeper than 0.1 eV were 0.4 eV from measured ones on average, and anion vacancies' 0.6 eV; formation energies were 0.5 eV off for Schottky and Frenkel pairs, nearly all in halides, and a like calculation of neutral oxygen vacancies was 0.8 eV off."}}, "run_times": {"this_property": ["Our DFT code, r²SCAN single point (20 atoms, 36 k-points): 16 s on 4 vCPUs (Intel Xeon 6975P-C).", "Our DFT code, HSE06 single point with band energies (20 atoms, 16 k-points, bands at 3 k-points): 86 s on 16 vCPUs (Intel Xeon).", "Our DFT code, r²SCAN single point with band energies (20 atoms, 64 k-points, bands at 4 k-points): 12 s on 4 vCPUs (AMD EPYC 9R45).", "Our DFT code, r²SCAN DFPT Γ-point phonons, permittivity and Born charges with their ground state (20 atoms, 36 k-points, further k-points of its own for the field's response): 4.5 min on 4 vCPUs (Intel Xeon Platinum 8375C).", "pydefect, finite-size charge corrections, 52 runs: 1 to 9 s each on 4 vCPUs, summing to 2.5 min.", "Its runs, timed or not, include those on the perfect crystal, and any on an element, but not those behind its hull of competing phases."]}}